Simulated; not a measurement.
{"series": "A molecule breaks one of a surface atom's bonds (the etchant: HF; the proton's relay: H₂O; the surface: Si₀.₅Ge₀.₅(100)-(2×1), with one H on each dimer atom; the site: 4; the atom's end groups at first: F; the kind of bond: one to the solid; the earlier steps' gas: HF)", "what_changes": "the number of earlier steps on that atom, and where an atom has unlike bonds the one that breaks", "about": "These values are gathered from the members' own records, and the series may have further members that aren't given here. A pair of members is compared in the methods that have both. The methods disagree on it if two put it in opposite orders, each by more than any stated margin, and it's otherwise too close to tell if one is within that margin. Signs are counted likewise. A percentage is null where the mean size is within the margin. Agreement between methods doesn't show that they're right.", "quantities": [{"quantity": "the adsorption energy, in eV", "methods_and_checks": [{"for": ["0, (*Ge)₂(*GeH)SiF, bond to *GeH (a dimer bond)"], "about": "Plane-wave PAW DFT on slabs in the DFT code, with no zero-point terms. A learned potential proposed the structures, r²SCAN+rVV10 converged them, and any other method is a single point on those. Where 17 saddles from the same search were set against experiments, mostly for small molecules on silicon and metals, r²SCAN+rVV10's energy from the gas was off by 0.38 eV on average (70% of their mean size), and too low in 16. Against seven measured activation energies of eliminations from silanes, halodisilanes and germanes in the gas, r²SCAN+rVV10 with zero-point terms was off by 0.18 eV on average (8%), and missed our mark on the changes between like reactions (0.28 eV off, or about 100% of their mean size). On those molecules ωB97M-V (7%) and CCSD(T) (5%) met our marks. The highest step of one atom's removal didn't predict the measured activation energies of eight whole etches of Si and SiO₂, and missed our mark. Three of those, all by halogens or their atoms, had a stage for which no path to a stable product was found, and the other five were off by 0.8 eV on average (about 80%). RPBE has no dispersion term, so can put a state that dispersion binds, as it does a large adsorbed molecule, far too high. The methods' agreement is therefore also counted without it."}, {"for": ["1, (*Ge)₂SiF₂, bond to *Ge (a back bond)", "2, (*Ge)SiF₃, bond to *Ge (a back bond)"], "about": "Plane-wave PAW DFT on slabs in the DFT code, with no zero-point terms. A learned potential proposed the structures, r²SCAN+rVV10 converged them, and any other method is a single point on those. Where 17 saddles from the same search were set against experiments, mostly for small molecules on silicon and metals, r²SCAN+rVV10's energy from the gas was off by 0.38 eV on average (70% of their mean size), and too low in 16. Against seven measured activation energies of eliminations from silanes, halodisilanes and germanes in the gas, r²SCAN+rVV10 with zero-point terms was off by 0.18 eV on average (8%), and missed our mark on the changes between like reactions (0.28 eV off, or about 100% of their mean size). On those molecules ωB97M-V (7%) and CCSD(T) (5%) met our marks. The highest step of one atom's removal didn't predict the measured activation energies of eight whole etches of Si and SiO₂, and missed our mark. Three of those, all by halogens or their atoms, had a stage for which no path to a stable product was found, and the other five were off by 0.8 eV on average (about 80%). RPBE has no dispersion term, so can put a state that dispersion binds, as it does a large adsorbed molecule, far too high. The methods' agreement is therefore also counted without it. A value “on a cluster” is a hybrid's on the slab, corrected to the named method on a cluster that is cut from it, and so isn't independent of that hybrid's."}], "members": [{"member": "0, (*Ge)₂(*GeH)SiF, bond to *GeH (a dimer bond)", "note": "Its own record lists a doubt. Its path starts with one bond already parted, for which no saddle was located.", "r²SCAN+rVV10": -0.9, "HSE06-D3(BJ)": -0.79, "rev-vdW-DF2": -0.8, "RPBE": -0.27, "ωB97M-V": -0.84}, {"member": "1, (*Ge)₂SiF₂, bond to *Ge (a back bond)", "note": "Its own record lists a doubt. Its path starts with one bond already parted, for which no saddle was located.", "r²SCAN+rVV10": -0.86, "CCSD(T) on a cluster": -0.76, "HSE06-D3(BJ)": -0.75, "rev-vdW-DF2": -0.74, "RPBE": -0.11, "ωB97M-V": -0.81}, {"member": "2, (*Ge)SiF₃, bond to *Ge (a back bond)", "note": "Its own record lists a doubt. Earlier steps left its group in a pit, and the value includes the relief of any strain there.", "r²SCAN+rVV10": -0.87, "CCSD(T) on a cluster": -0.76, "HSE06-D3(BJ)": -0.76, "rev-vdW-DF2": -0.76, "RPBE": -0.18, "ωB97M-V": -0.8}], "agreement": {"margin": 0.03, "all methods but RPBE and CCSD(T) on a cluster": {"on_each_member's_sign": {"agree": 3, "disagree": 0}, "on_each_pair's_order": {"agree": 0, "disagree": 0, "too_close_to_tell": 3}}, "all methods": {"on_each_member's_sign": {"agree": 3, "disagree": 0}, "on_each_pair's_order": {"agree": 0, "disagree": 0, "too_close_to_tell": 3}}, "HSE06-D3(BJ) against r²SCAN+rVV10": {"on_each_member's_sign": {"agree": 3, "disagree": 0}, "on_each_pair's_order": {"agree": 1, "disagree": 0, "too_close_to_tell": 2}, "mean_difference": 0.11, "mean_absolute_difference_as_percent_of_the_mean_size": 12.5, "mean_absolute_difference_in_changes_between_members_as_percent_of_their_mean_size": null}, "rev-vdW-DF2 against r²SCAN+rVV10": {"on_each_member's_sign": {"agree": 3, "disagree": 0}, "on_each_pair's_order": {"agree": 1, "disagree": 0, "too_close_to_tell": 2}, "mean_difference": 0.11, "mean_absolute_difference_as_percent_of_the_mean_size": 12.5, "mean_absolute_difference_in_changes_between_members_as_percent_of_their_mean_size": null}, "ωB97M-V against r²SCAN+rVV10": {"on_each_member's_sign": {"agree": 3, "disagree": 0}, "on_each_pair's_order": {"agree": 0, "disagree": 0, "too_close_to_tell": 3}, "mean_difference": 0.06, "mean_absolute_difference_as_percent_of_the_mean_size": 6.8, "mean_absolute_difference_in_changes_between_members_as_percent_of_their_mean_size": null}, "RPBE against r²SCAN+rVV10": {"on_each_member's_sign": {"agree": 3, "disagree": 0}, "on_each_pair's_order": {"agree": 1, "disagree": 0, "too_close_to_tell": 2}, "mean_difference": 0.69, "mean_absolute_difference_as_percent_of_the_mean_size": 78.7, "mean_absolute_difference_in_changes_between_members_as_percent_of_their_mean_size": null}, "CCSD(T) on a cluster against r²SCAN+rVV10": {"on_each_member's_sign": {"agree": 2, "disagree": 0}, "on_each_pair's_order": {"agree": 0, "disagree": 0, "too_close_to_tell": 1}, "mean_difference": 0.105, "mean_absolute_difference_as_percent_of_the_mean_size": 12.1, "mean_absolute_difference_in_changes_between_members_as_percent_of_their_mean_size": null}}}, {"quantity": "the reaction energy, in eV", "methods_and_checks": [{"for": ["0, (*Ge)₂(*GeH)SiF, bond to *GeH (a dimer bond)"], "about": "Plane-wave PAW DFT on slabs in the DFT code, with no zero-point terms. A learned potential proposed the structures, r²SCAN+rVV10 converged them, and any other method is a single point on those. Where 17 saddles from the same search were set against experiments, mostly for small molecules on silicon and metals, r²SCAN+rVV10's energy from the gas was off by 0.38 eV on average (70% of their mean size), and too low in 16. Against seven measured activation energies of eliminations from silanes, halodisilanes and germanes in the gas, r²SCAN+rVV10 with zero-point terms was off by 0.18 eV on average (8%), and missed our mark on the changes between like reactions (0.28 eV off, or about 100% of their mean size). On those molecules ωB97M-V (7%) and CCSD(T) (5%) met our marks. The highest step of one atom's removal didn't predict the measured activation energies of eight whole etches of Si and SiO₂, and missed our mark. Three of those, all by halogens or their atoms, had a stage for which no path to a stable product was found, and the other five were off by 0.8 eV on average (about 80%). RPBE has no dispersion term, so can put a state that dispersion binds, as it does a large adsorbed molecule, far too high. The methods' agreement is therefore also counted without it."}, {"for": ["1, (*Ge)₂SiF₂, bond to *Ge (a back bond)", "2, (*Ge)SiF₃, bond to *Ge (a back bond)"], "about": "Plane-wave PAW DFT on slabs in the DFT code, with no zero-point terms. A learned potential proposed the structures, r²SCAN+rVV10 converged them, and any other method is a single point on those. Where 17 saddles from the same search were set against experiments, mostly for small molecules on silicon and metals, r²SCAN+rVV10's energy from the gas was off by 0.38 eV on average (70% of their mean size), and too low in 16. Against seven measured activation energies of eliminations from silanes, halodisilanes and germanes in the gas, r²SCAN+rVV10 with zero-point terms was off by 0.18 eV on average (8%), and missed our mark on the changes between like reactions (0.28 eV off, or about 100% of their mean size). On those molecules ωB97M-V (7%) and CCSD(T) (5%) met our marks. The highest step of one atom's removal didn't predict the measured activation energies of eight whole etches of Si and SiO₂, and missed our mark. Three of those, all by halogens or their atoms, had a stage for which no path to a stable product was found, and the other five were off by 0.8 eV on average (about 80%). RPBE has no dispersion term, so can put a state that dispersion binds, as it does a large adsorbed molecule, far too high. The methods' agreement is therefore also counted without it. A value “on a cluster” is a hybrid's on the slab, corrected to the named method on a cluster that is cut from it, and so isn't independent of that hybrid's."}], "members": [{"member": "0, (*Ge)₂(*GeH)SiF, bond to *GeH (a dimer bond)", "note": "Its own record lists a doubt.", "r²SCAN+rVV10": -1.48, "HSE06-D3(BJ)": -1.28, "rev-vdW-DF2": -1.29, "RPBE": -0.87, "ωB97M-V": -1.52}, {"member": "1, (*Ge)₂SiF₂, bond to *Ge (a back bond)", "note": "Its own record lists a doubt.", "r²SCAN+rVV10": -1.16, "CCSD(T) on a cluster": -1.11, "HSE06-D3(BJ)": -0.94, "rev-vdW-DF2": -0.97, "RPBE": -0.64, "ωB97M-V": -1.15}, {"member": "2, (*Ge)SiF₃, bond to *Ge (a back bond)", "note": "Its own record lists a doubt. Earlier steps left its group in a pit, and the value includes the relief of any strain there.", "r²SCAN+rVV10": -1.34, "CCSD(T) on a cluster": -1.38, "HSE06-D3(BJ)": -1.13, "rev-vdW-DF2": -1.2, "RPBE": -1.6, "ωB97M-V": -1.29}], "agreement": {"margin": 0.03, "all methods but RPBE and CCSD(T) on a cluster": {"on_each_member's_sign": {"agree": 3, "disagree": 0}, "on_each_pair's_order": {"agree": 3, "disagree": 0}}, "all methods": {"on_each_member's_sign": {"agree": 3, "disagree": 0}, "on_each_pair's_order": {"agree": 2, "disagree": 1}}, "HSE06-D3(BJ) against r²SCAN+rVV10": {"on_each_member's_sign": {"agree": 3, "disagree": 0}, "on_each_pair's_order": {"agree": 3, "disagree": 0}, "mean_difference": 0.21, "mean_absolute_difference_as_percent_of_the_mean_size": 15.8, "mean_absolute_difference_in_changes_between_members_as_percent_of_their_mean_size": 6.3}, "rev-vdW-DF2 against r²SCAN+rVV10": {"on_each_member's_sign": {"agree": 3, "disagree": 0}, "on_each_pair's_order": {"agree": 3, "disagree": 0}, "mean_difference": 0.173, "mean_absolute_difference_as_percent_of_the_mean_size": 13.1, "mean_absolute_difference_in_changes_between_members_as_percent_of_their_mean_size": 15.6}, "ωB97M-V against r²SCAN+rVV10": {"on_each_member's_sign": {"agree": 3, "disagree": 0}, "on_each_pair's_order": {"agree": 3, "disagree": 0}, "mean_difference": 0.00667, "mean_absolute_difference_as_percent_of_the_mean_size": 2.5, "mean_absolute_difference_in_changes_between_members_as_percent_of_their_mean_size": 28.1}, "RPBE against r²SCAN+rVV10": {"on_each_member's_sign": {"agree": 3, "disagree": 0}, "on_each_pair's_order": {"agree": 2, "disagree": 1}, "mean_difference": 0.29, "mean_absolute_difference_as_percent_of_the_mean_size": 34.9, "mean_absolute_difference_in_changes_between_members_as_percent_of_their_mean_size": 271.9}, "CCSD(T) on a cluster against r²SCAN+rVV10": {"on_each_member's_sign": {"agree": 2, "disagree": 0}, "on_each_pair's_order": {"agree": 1, "disagree": 0}, "mean_difference": 0.005, "mean_absolute_difference_as_percent_of_the_mean_size": 3.6, "mean_absolute_difference_in_changes_between_members_as_percent_of_their_mean_size": 50.0}}}]}